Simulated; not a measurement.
{"formula": "InSn2Te3", "space_group": "Immm", "property": "Mössbauer parameters", "of": {"nucleus": "119Sn"}, "method": {"name": "r²SCAN+rVV10", "program": "dft", "known_error": "In our tests its isomer shifts missed 27 measured ones by 0.12 mm/s on average, and its splittings were typically a quarter off, and too large for tin(II)."}, "notes": ["The parameters are for atoms at rest. Velocities are for the γ ray of 23.87 keV. The splitting has the sign of eQVzz, for the excited level's tabulated quadrupole moment Q of −132 mb (Stone, IAEA, INDC(NDS)-0833, 2021).", "The isomer shift is against CaSnO₃ or SnO₂, from the density at the nucleus by a straight line that is fitted to the measured shifts of 27 sites. How well it ranks similar crystals hasn't been tested.", "Spin–orbit coupling is left out, which can move the gradients at and beside In, Sn and Te. In our tests it moved some heavy elements' by next to nothing, and Bi's in Bi₂Se₃ by over half."], "structure": {"cell": {"a": 4.425, "b": 6.254, "c": 13.418}, "sites": [["In", "2a", 0, 0, 0], ["Sn", "4i", 0, 0, 0.3329], ["Te", "2d", 0.5, 0, 0.5], ["Te", "4j", 0.5, 0, 0.1646]], "relaxed_in": "r²SCAN+rVV10", "starting_structure": "a calculated one from the Alexandria database"}, "values": {"sites": {"Sn": {"isomer_shift_mm_per_s": 3.41, "quadrupole_splitting_mm_per_s": -0.04, "Vzz_1e21_V_per_m2": 0.49, "asymmetry": 0.12, "Vzz_axis": "along a"}}}, "ground_state": {"method": "r²SCAN+rVV10", "program": "dft", "energy_above_hull_meV_per_atom": 27, "magnetic_order": "none"}, "notes_on_the_results": {"notes": ["At Sn, a coarser mesh of k-points changes the quadrupole splitting by 0.01 mm/s.", "By Löwdin's projections, Sn's valence shell holds 1.86 s and 1.99 p electrons, of which the p orbital along the axis of Vzz holds 0.66 electrons, and the two across it 0.66 each on average. These counts move charge from anions to cations, so they compare only between sites with like neighbours, and to about 0.03 electron. In our tests an imbalance of under 0.2 electron followed the gradient poorly. In a few test crystals an s electron was worth about +3.6 mm/s of shift, and a p electron −0.4."]}, "run_times": {"this_property": ["r²SCAN+rVV10 single point with electric field gradients, 2 runs (6 atoms): 10 s (1,080 k-points) and 21 s (2,560 k-points) on 16 vCPUs (AMD EPYC).", "r²SCAN+rVV10 single point (6 atoms, 480 k-points): 26 s on 4 vCPUs (AMD EPYC).", "Together these used 10 vCPU-minutes."]}}